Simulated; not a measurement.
{"formula": "NiPdAs", "space_group": "Pnma", "property": "relaxed structure and formation energy", "method": {"name": "r²SCAN", "program": "dft", "known_error": "On compounds other than oxides and halides in our tests, it missed measured formation enthalpies by 0.06 eV per atom and volumes by 1.6% on average. Its competing phases and elements may have used any of our builds. Put on one zero, their energies agreed within 0.13 meV per atom in nine of ten, but about one magnetic run in fifty ended in another state."}, "notes": ["A learned potential took the relaxation's first steps, and DFT finished it. No distortion of lower symmetry was looked for, except any that an order of spins or orbitals brings, so the crystal may be unstable against one.", "The hull is built from a list of measured and predicted phases of these elements, in the same method. Most of those were relaxed by a learned potential and then loosely by DFT, which in a few left the potential's cell as it was.", "In our tests the cohesive energies of 22 transition metals missed by 0.4 eV per atom on average, and a compound carries its elements' errors in proportion.", "The states at the Fermi level are averaged over about 0.1 eV."], "values": {"formation_energy_eV_per_atom": -0.336, "energy_above_hull_meV_per_atom": 0, "cohesive_energy_eV_per_atom": 4.21, "band_gap_eV": 0.0, "states_at_fermi_level_per_eV_per_atom": 0.57, "unenhanced_sommerfeld_coefficient_mJ_per_K2_per_mol_of_atoms": 1.34, "density_g_per_cm3": 9.43, "volume_Å3_per_atom": 14.1, "magnetic_order": "none", "dimensions_of_bonding": 3, "is_polar": false, "nearest_neighbours_Å": {"Ni–As": 2.32, "Pd–As": 2.52}, "neighbours": {"Ni": "4 As (2 at 2.32, 1 at 2.39 and 1 at 2.54 Å), 2 Ni at 2.55 Å and 4 Pd (1 at 2.63, 2 at 2.68 and 1 at 2.69 Å) [NiAs₄ tetrahedron, angles 99 to 117°]", "Pd": "5 As (1 at 2.52, 2 at 2.73 and 2 at 2.79 Å), 4 Ni (1 at 2.63, 2 at 2.68 and 1 at 2.69 Å) and 2 Pd at 2.83 Å", "As": "4 Ni (2 at 2.32, 1 at 2.39 and 1 at 2.54 Å) and 5 Pd (1 at 2.52, 2 at 2.73 and 2 at 2.79 Å)"}, "lowest_mixture_of_other_formulas": [{"formula": "NiPd2As2", "space_group": "Ibam", "share_of_atoms": 0.507, "formation_energy_eV_per_atom": -0.381, "structure_is_by_analogy": true}, {"formula": "Ni8Pd3As4", "space_group": "Fm-3m", "share_of_atoms": 0.435, "formation_energy_eV_per_atom": -0.267, "structure_is_from": "OQMD"}, {"formula": "Pd3As", "space_group": "I-4", "share_of_atoms": 0.058, "formation_energy_eV_per_atom": -0.368, "structure_is_from": "the Materials Project"}], "energy_above_that_mixture_meV_per_atom": -5}, "measured": ["Measured on PdNiAs (majakite): density 10.5 g/cm³ (calculated from cell, X-ray).", "Measured on PdNiAs (majakite): density 10.42 g/cm³ (X-ray density)."], "structure": {"cell": {"a": 8.106, "b": 3.537, "c": 5.899}, "sites": [["Ni", "4c", 0.1128, 0.25, 0.0148], ["Pd", "4c", 0.4157, 0.25, 0.8528], ["As", "4c", 0.3426, 0.25, 0.2673]], "relaxed_in": "r²SCAN", "before_relaxation": {"source": "a guess, made by putting other elements into another crystal's structure, and relaxing or resizing it with learned potentials", "space_group": "Pnma", "cell": {"a": 8.04, "b": 3.566, "c": 5.891}, "sites": [["Ni", "4c", 0.1127, 0.25, 0.0176], ["Pd", "4c", 0.4155, 0.25, 0.8533], ["As", "4c", 0.3441, 0.25, 0.2695]]}}, "notes_on_the_results": {"notes": ["Through its 4 As, Ni shares a face with 1 Pd, edges with 2 Ni and 3 Pd, and corners with 8 Ni (Ni–As–Ni 99 to 172°) and 11 Pd. Through its 5 As, Pd shares a face with 1 Ni, edges with 3 Ni and 6 Pd, and corners with 11 Ni and 8 Pd (Pd–As–Pd 111 to 175°).", "The formation energy is relative to ferromagnetic fcc Ni, fcc Pd (ferromagnetic in r²SCAN, unlike the real metal; the moments lower that metal by about 10 meV per Pd atom) and black As (not its usual form).", "Another structure of this formula, one from the Materials Project in space group P-62m, lies 27 meV per atom above the crystal.", "The relaxed crystal is itself among the listed phases, one built by analogy with a form of NiPdTe.", "No lower state came from starting with parallel or opposed spins."]}, "run_times": {"relaxation_and_ground_state": ["The learned potential PET-OMat, first guess at the structure, which DFT may not use (12 atoms): 13 s on 4 vCPUs (AMD EPYC).", "r²SCAN single point, 9 runs (12 atoms): from 19 s (60 k-points, spin-polarised) to 58 s (528 k-points) on 4 vCPUs (Intel Xeon), summing to 5.1 min.", "r²SCAN single point, 3 runs (spin-polarised, light settings): from 13 s (12 atoms, 200 k-points) to 40 s (24 atoms, 90 k-points) on 16 vCPUs (Intel Xeon), summing to 76 s.", "r²SCAN relaxation (12 atoms, 240 k-points, 5 steps): 8 s on 16 vCPUs (AMD EPYC).", "r²SCAN single point with band energies (12 atoms, 270 k-points, bands at 244 k-points): 15 s on 16 vCPUs (Intel Xeon).", "Together these used 48 vCPU-minutes."]}}